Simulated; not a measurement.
{"formula": "Pb5(PO4)3F", "space_group": "P6_3/m", "property": "relaxed structure and formation energy", "method": {"name": "r²SCAN", "program": "dft", "known_error": "On oxides and halides in our tests, it missed measured formation enthalpies by 0.07 eV per atom and volumes by 1% on average. Its competing phases and elements may have used any of our builds. Put on one zero, their energies agreed within 0.13 meV per atom in nine of ten, but about one magnetic run in fifty ended in another state."}, "notes": ["A learned potential took the relaxation's first steps, and DFT finished it. No distortion of lower symmetry was looked for, except any that an order of spins or orbitals brings, so the crystal may be unstable against one.", "The values with spin–orbit coupling rest on a further run, with no atom moved. All the others leave it out. In our tests on four compounds of Pb, formation energies lay 0.12 eV per atom below measured enthalpies on average without the coupling, and 0.03 below with it.", "The hull is built from a list of measured and predicted phases of these elements, in the same method. Most of those were relaxed by a learned potential and then loosely by DFT, which in a few left the potential's cell as it was.", "Without spin–orbit coupling, which lowers free atoms of Tl, Pb, Bi and Po, the cohesive energy is too high.", "A label such as Pb1 counts that element's sites, in the structure's order.", "The formation energy is relative to fcc Pb, black P (measured enthalpies usually start from red P or else from white P, which lies higher), O₂ molecules and F₂ molecules.", "The gap in r²SCAN is typically 20 to 30% too narrow, by our tests.", "With spin–orbit coupling a gap in r²SCAN is usually too narrow, so it needn't be nearer the real one than the gap without."], "caution": "Some of these results are doubtful; see the notes after them.", "values": {"formation_energy_eV_per_atom": -2.115, "energy_above_hull_meV_per_atom": 0, "cohesive_energy_eV_per_atom": 4.94, "band_gap_eV": 4.25, "gap_is_direct": false, "least_direct_gap_eV": 4.4, "density_g_per_cm3": 7.08, "volume_Å3_per_atom": 14.96, "magnetic_order": "none", "formation_energy_with_spin_orbit_eV_per_atom": -2.028, "band_gap_with_spin_orbit_eV": 3.75, "least_direct_gap_with_spin_orbit_eV": 3.88, "dimensions_of_bonding": 3, "is_polar": false, "nearest_neighbours_Å": {"P–O": 1.54, "Pb–F": 2.46, "Pb–O": 2.47}, "neighbours": {"Pb1": "9 O (3 at 2.59, 3 at 2.63 and 3 at 2.93 Å)", "Pb2": "1 F at 2.46 Å and 6 O (5 at 2.47 to 2.63 and 1 at 2.99 Å) [3 more O at 3.58 to 3.61 Å]", "P": "4 O (1 at 1.54, 2 at 1.55 and 1 at 1.56 Å)", "O1": "1 P at 1.54 Å and 3 Pb (2 at 2.59 and 1 at 2.99 Å)", "O2 and O3": "1 P at 1.55 to 1.56 Å and 3 Pb at 2.47 to 2.93 Å", "F": "3 Pb at 2.46 Å"}, "shortest_distances_of_other_pairs_Å": {"Pb–P": 3.18, "Pb–Pb": 3.66}, "lowest_mixture_of_other_formulas": [{"formula": "Pb3(PO4)2", "space_group": "C2/c", "share_of_atoms": 0.929, "formation_energy_eV_per_atom": -2.068, "structure_is_from": "the Materials Project"}, {"formula": "PbF2", "space_group": "Fm-3m", "share_of_atoms": 0.071, "formation_energy_eV_per_atom": -2.557, "structure_is_from": "the Materials Project"}], "energy_above_that_mixture_meV_per_atom": -13}, "structure": {"cell": {"a": 9.896, "c": 7.41}, "sites": [["Pb", "4f", "1/3", "2/3", 0.0033], ["Pb", "6h", 0.2491, 0.0008, 0.25], ["P", "6h", 0.403, 0.3706, 0.25], ["O", "6h", 0.1444, 0.6603, 0.25], ["O", "6h", 0.5362, 0.121, 0.25], ["O", "12i", 0.0858, 0.3486, 0.5822], ["F", "2a", 0, 0, 0.25]], "relaxed_in": "r²SCAN", "before_relaxation": {"source": "a calculated one from the Materials Project", "space_group": "P6_3/m", "cell": {"a": 10.03, "c": 7.485}, "sites": [["Pb", "4f", "1/3", "2/3", 0.0023], ["Pb", "6h", 0.2502, 0.0046, 0.25], ["P", "6h", 0.4009, 0.371, 0.25], ["O", "6h", 0.1463, 0.663, 0.25], ["O", "6h", 0.5364, 0.1185, 0.25], ["O", "12i", 0.0834, 0.347, 0.5824], ["F", "2a", 0, 0, 0.25]]}}, "notes_on_the_results": {"notes": ["Through its 9 O, Pb1 shares faces with 2 Pb, edges with 6 Pb and 3 P, and corners with 3 P. Through its 6 O and 1 F, Pb2 shares edges with 4 Pb and 1 P, and corners with 6 Pb and 4 P. Through its 4 O, P shares edges with 3 Pb, and corners with 6 Pb.", "Another structure of this formula, one from the Materials Project in space group P6_3, lies 4 meV per atom below the crystal, which counts as a tie, and its volume is about 2% smaller.", "The relaxed crystal is itself among the listed phases, one from the Materials Project, and the Materials Project or the COD lists a sample in its space group.", "No moments survive from a start with parallel spins.", "The band gap is indirect, from A to a point near k = (0.3, 0, 0). The least direct gap lies at a point near k = (0.24, 0, 0). Here k is in the reciprocal axes of the conventional cell.", "Its band edges weren't searched for again with spin–orbit coupling, so its gap with that may be too wide."]}, "run_times": {"relaxation_and_ground_state": ["The learned potential PET-MAD, first guess at the structure, which DFT may not use (42 atoms): 12 s on 4 vCPUs (AMD EPYC).", "r²SCAN single point (42 atoms, 3×3×3 k-mesh, spin-polarised): 14 s on 16 vCPUs (AMD EPYC).", "r²SCAN single point (42 atoms, 12 k-points): 15 s on 4 vCPUs (AMD EPYC).", "r²SCAN relaxation, 2 runs (42 atoms): 15 s (80 k-points, 2 steps) and 18 s (3×3×3 k-mesh, 6 steps) on 16 vCPUs (AMD EPYC).", "r²SCAN single point with band energies, 3 runs (42 atoms, 3×3×3 k-mesh): from 12 s (bands at 14 k-points) to 27 s (bands at 50 k-points) on 16 vCPUs (AMD EPYC), summing to 56 s.", "r²SCAN+SOC single point with band energies (42 atoms, 12 k-points, bands at 11 k-points): 28 s on 16 vCPUs (AMD EPYC).", "Together these used 37 vCPU-minutes."]}}